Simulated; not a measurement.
{"formula": "RbKCl2F2", "space_group": "I4mm", "property": "relaxed structure and formation energy", "method": {"name": "r²SCAN", "program": "dft", "known_error": "On oxides and halides in our tests, it missed measured formation enthalpies by 0.07 eV per atom and volumes by 1% on average. Its competing phases and elements may have used any of our builds. Put on one zero, their energies agreed within 0.13 meV per atom in nine of ten, but about one magnetic run in fifty ended in another state."}, "notes": ["A learned potential took the relaxation's first steps, and DFT finished it. No distortion of lower symmetry was looked for, except any that an order of spins or orbitals brings, so the crystal may be unstable against one.", "The hull is built from a list of measured and predicted phases of these elements, in the same method. Most of those were relaxed by a learned potential and then loosely by DFT, which in a few left the potential's cell as it was.", "A label such as Cl1 counts that element's sites, in the structure's order.", "The formation energy is relative to bcc Rb, bcc K, Cl₂ molecules and F₂ molecules.", "Our list of phases has no other structure of this formula, so none was compared.", "The gap of a halide in r²SCAN is typically 25 to 35% too narrow, by our tests."], "values": {"formation_energy_eV_per_atom": -2.004, "energy_above_hull_meV_per_atom": 5, "cohesive_energy_eV_per_atom": 3.0, "band_gap_eV": 3.26, "gap_is_direct": false, "least_direct_gap_eV": 3.34, "density_g_per_cm3": 2.77, "volume_Å3_per_atom": 23.36, "magnetic_order": "none", "dimensions_of_bonding": 3, "is_polar": true, "nearest_neighbours_Å": {"Cl–Cl": 2.09, "Cl–F": 2.31, "K–F": 2.58, "Rb–F": 2.77}, "neighbours": {"Rb": "5 F (4 at 2.77 and 1 at 2.79 Å) and 4 Cl at 3.47 Å", "K": "5 F (1 at 2.58 and 4 at 2.75 Å) and 4 Cl at 3.46 Å", "Cl1": "1 Cl at 2.09 Å and 4 Rb at 3.47 Å", "Cl2": "1 Cl at 2.09 Å, 1 F at 2.31 Å (Cl–Cl–F 180°) and 4 K at 3.46 Å", "F1": "1 Cl at 2.54 Å, 1 K at 2.58 Å and 4 Rb at 2.77 Å", "F2": "1 Cl at 2.31 Å, 4 K at 2.75 Å and 1 Rb at 2.79 Å"}, "shortest_distances_of_other_pairs_Å": {"Rb–Rb": 3.88, "K–K": 3.88}, "lowest_mixture_of_other_formulas": [{"formula": "KClF", "space_group": "I4/mmm", "share_of_atoms": 0.5, "formation_energy_eV_per_atom": -2.017, "structure_is_from": "OQMD"}, {"formula": "RbClF", "space_group": "I4/mmm", "share_of_atoms": 0.5, "formation_energy_eV_per_atom": -2.001, "structure_is_from": "OQMD"}], "energy_above_that_mixture_meV_per_atom": 5}, "structure": {"cell": {"a": 3.879, "c": 18.637}, "sites": [["Rb", "2a", 0, 0, 0], ["K", "2a", 0, 0, 0.3398], ["Cl", "2a", 0, 0, 0.6141], ["Cl", "2a", 0, 0, 0.7262], ["F", "2a", 0, 0, 0.478], ["F", "2a", 0, 0, 0.8504]], "relaxed_in": "r²SCAN", "before_relaxation": {"source": "a calculated one from the Open Quantum Materials Database", "space_group": "I4mm", "cell": {"a": 3.861, "c": 18.401}, "sites": [["Rb", "2a", 0, 0, 0], ["K", "2a", 0, 0, 0.3364], ["Cl", "2a", 0, 0, 0.6109], ["Cl", "2a", 0, 0, 0.7246], ["F", "2a", 0, 0, 0.4764], ["F", "2a", 0, 0, 0.8496]]}}, "notes_on_the_results": {"notes": ["The relaxed crystal is itself among the listed phases, one from OQMD.", "No moments survive from a start with parallel spins.", "The band gap is indirect, from the zone-boundary point k = (0.5, 0, 0.5) to the zone-boundary point k = (0, 0, 1). The least direct gap lies at the zone-boundary point k = (0, 0, 1). Here k is in the reciprocal axes of the conventional cell."]}, "run_times": {"relaxation_and_ground_state": ["The learned potential PET-MAD, first guess at the structure, which DFT may not use (6 atoms): 14 s on 4 vCPUs (AMD EPYC).", "r²SCAN single point, 2 runs (6 atoms): 14 s (72 k-points, spin-polarised) and 17 s (256 k-points) on 4 vCPUs (Intel Xeon).", "r²SCAN relaxation (6 atoms, 72 k-points, 8 steps): 25 s on 4 vCPUs (Intel Xeon).", "r²SCAN single point with band energies, 2 runs (6 atoms, 72 k-points): 12 s (bands at 9 k-points) and 19 s (bands at 60 k-points) on 4 vCPUs (Intel Xeon).", "Together these used 6.7 vCPU-minutes."]}}